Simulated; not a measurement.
{"material": "amorphous Sb₅₆Se₄₄", "family": "infrared chalcogenide glasses", "design": {"base": "Se", "second": "Sb", "second_percent": 56, "third": null, "third_percent": 0, "fourth": null, "fourth_percent": 0}, "nominal_atomic_percent": {"Sb": 56.0, "Se": 44.0}, "method": "One cell of this glass, which learned potentials quenched from the melt and DFT then relaxed. One cell's values scatter about the glass's. The melts were cooled under a load, which was chosen to bring six trial glasses near their measured densities. So fast a quench leaves more disorder than a real glass has, and the composition may really crystallise or unmix. VASP then calculated the cells in r²SCAN+rVV10 at one k-point, without spin. A cell counts as relaxed if no force is over 0.15 eV/Å. A learned potential proposes how the ions follow a strain or a field, and directions in which it slides are pinned. That can leave one cell's modulus a fifth too high. The moduli are Voigt's averages, an upper bound. Neighbours are counted within 0.4 Å of the sum of their covalent radii but not across four-membered rings, and their means are over the atoms. The mean bond length averages each kind of bond's median. The formation energy is from the elements' crystals and molecules, whose runs had their own cutoff and k-meshes, with no correction. The electrons' responses are plain r²SCAN's. The spectrum is of independent electrons on a finer mesh, with the empty bands raised by HSE06's shift. Tauc's line is fitted where α is 100,000 to 400,000 per cm. The index is at 1550 nm, from that spectrum alone. The index leaves out the defects' absorption, below the Tauc gap or under 0.25 eV in r²SCAN. A nearly gapless cell's index can be a fifth from the others'.", "check_against_measurements": {"summary": "Against measurements on chalcogenide films and glasses, this method's mean error, and its root-mean-square error in a change, were: density 3% low and 4% (32 cases, and 1 with no value); Young's modulus 14% low and 20% (32 cases); index 7% high and 11% (18 cases); dielectric constant κ 4% high and 24% (8 cases, and 2 with no value); Tauc gap 22% low and 29% (27 cases). Over amorphous materials of all sorts, they were 1% high and 2% for 50 bond lengths, and 1% high and 13% for 53 coordination numbers. Between like materials the Tauc gap did no better than predicting no change. There were too few cases to judge dielectric constant κ. No formation energy or thermal conductivity was compared.", "properties": {"density": {"bar": "met", "least_change_taken_as_resolved": "10%"}, "Young's modulus": {"bar": "missed, with an error in a change of 20%, against a bar of 13% and 44% for predicting no change", "least_change_taken_as_resolved": "22%"}, "refractive index": {"bar": "missed, with an error in a change of 11%, against a bar of 3.5% and 22% for predicting no change", "least_change_taken_as_resolved": "13%"}, "mean bond length": {"bar": "missed, with an error in a change of 2.7% among films, against a bar of 2% and 22% for predicting no change", "least_change_taken_as_resolved": "4%"}, "mean coordination number": {"bar": "missed, with an error in a change of 13% (15% among films), against a bar of 10% and 69% for predicting no change", "least_change_taken_as_resolved": "17%"}}, "failed": {"Tauc gap, between like materials": "an error in a change of 29%, against a bar of 9% and 24% for predicting no change"}}, "atoms_in_the_cell": {"Sb": 56, "Se": 44}, "density_g_per_cm3": 5.603, "youngs_modulus_gpa": 26.872, "mean_coordination": 2.68, "mean_bond_length_angstrom": 2.726, "formation_energy_ev_per_atom": -0.09, "bulk_modulus_gpa": 20.656, "shear_modulus_gpa": 10.471, "failures": [], "structure_from_the_learned_potential": {"cubic_cell_side_angstrom": 14.251, "positions_angstrom": {"Sb": [[7.444, 4.1, 6.543], [13.883, 13.564, 3.476], [3.472, 9.138, 2.465], [12.763, 6.258, 12.553], [8.654, 0.282, 0.515], [1.767, 8.928, 12.761], [11.499, 12.665, 12.115], [9.925, 3.379, 3.208], [3.255, 0.6, 3.041], [5.25, 2.452, 7.572], [6.613, 6.004, 2.118], [11.78, 1.474, 5.881], [10.531, 1.298, 8.504], [1.344, 5.072, 10.136], [8.101, 13.003, 3.047], [4.776, 11.043, 11.254], [3.637, 4.479, 13.489], [8.474, 8.358, 6.596], [2.135, 12.436, 4.323], [8.161, 3.114, 0.969], [5.509, 4.485, 10.152], [5.459, 0.571, 10.333], [11.603, 11.875, 0.967], [5.518, 11.601, 7.393], [12.463, 13.408, 9.475], [5.435, 10.74, 1.005], [9.269, 3.966, 8.848], [14.182, 8.775, 3.712], [2.163, 0.643, 0.235], [1.974, 14.184, 11.423], [10.792, 9.449, 12.117], [7.667, 10.9, 5.574], [5.102, 4.405, 3.951], [10.589, 7.324, 1.804], [5.717, 7.512, 5.805], [12.865, 3.684, 7.423], [9.881, 12.535, 6.286], [3.137, 4.327, 6.763], [9.14, 14.246, 11.814], [5.92, 2.037, 2.506], [11.965, 7.533, 8.69], [6.043, 13.814, 13.133], [11.693, 9.555, 6.656], [0.501, 11.292, 9.308], [8.095, 0.301, 7.322], [0.233, 10.442, 6.12], [8.152, 8.763, 9.406], [8.886, 10.802, 1.348], [13.799, 2.518, 2.297], [12.573, 0.868, 13.24], [2.142, 6.993, 4.483], [2.759, 5.073, 2.432], [2.098, 8.465, 7.25], [14.025, 5.34, 5.222], [1.94, 0.181, 6.465], [9.022, 5.267, 13.086]], "Se": [[8.209, 2.194, 4.858], [4.762, 0.574, 5.848], [10.56, 2.142, 12.033], [1.406, 9.735, 0.979], [2.345, 9.406, 9.679], [7.162, 2.405, 10.988], [0.869, 2.967, 0.082], [8.989, 5.787, 3.601], [10.642, 5.127, 6.912], [1.575, 2.512, 3.999], [5.662, 9.548, 9.134], [7.123, 11.417, 12.337], [9.882, 9.376, 3.276], [5.539, 12.54, 2.957], [12.274, 7.293, 4.884], [14.061, 1.153, 10.742], [1.409, 3.031, 8.29], [12.193, 9.132, 0.012], [3.895, 12.423, 13.91], [10.396, 6.798, 11.317], [6.446, 8.285, 3.407], [10.66, 11.381, 8.527], [0.157, 13.236, 0.784], [4.247, 9.737, 5.85], [11.319, 4.731, 14.237], [11.103, 0.388, 1.429], [3.099, 3.159, 11.279], [2.459, 13.028, 8.644], [4.906, 2.078, 14.248], [13.404, 13.781, 6.49], [12.298, 11.528, 3.494], [7.206, 13.08, 9.326], [13.22, 4.974, 2.714], [12.976, 9.13, 10.646], [7.474, 6.197, 9.171], [1.516, 6.307, 12.922], [0.071, 6.677, 8.007], [3.827, 6.164, 8.444], [4.077, 7.013, 1.043], [4.408, 8.951, 12.726], [8.578, 7.571, 0.116], [0.773, 11.923, 11.9], [13.161, 4.329, 10.896], [5.653, 5.76, 12.378]]}}, "structure_relaxed_by_dft": {"cubic_cell_side_angstrom": 14.503, "positions_angstrom": {"Sb": [[7.447, 4.054, 6.684], [14.104, 13.798, 3.269], [3.69, 9.409, 2.601], [13.261, 6.526, 12.8], [8.927, 0.368, 0.511], [1.492, 9.135, 13.366], [11.639, 13.077, 12.21], [10.059, 3.533, 3.549], [3.422, 0.721, 3.23], [5.251, 2.402, 7.629], [6.668, 6.229, 2.16], [11.85, 1.329, 6.121], [10.383, 0.983, 8.673], [1.46, 5.226, 10.443], [8.339, 13.342, 2.961], [4.552, 11.141, 11.538], [4.053, 4.446, 13.81], [8.415, 8.471, 6.814], [2.113, 12.821, 4.352], [8.524, 3.185, 1.115], [5.669, 4.706, 10.286], [5.597, 0.441, 10.458], [11.864, 11.954, 0.884], [5.499, 11.604, 7.563], [12.984, 13.978, 9.873], [5.649, 10.965, 0.966], [9.357, 3.73, 8.88], [14.428, 8.729, 3.726], [2.257, 0.586, 0.243], [2.181, 0.021, 11.707], [10.832, 9.365, 12.382], [7.631, 10.962, 5.736], [5.097, 4.569, 3.905], [10.79, 7.48, 1.915], [5.743, 7.599, 5.915], [12.979, 3.598, 7.496], [9.913, 12.601, 6.266], [3.197, 4.452, 6.999], [9.323, 0.243, 11.6], [6.105, 2.254, 2.46], [12.156, 7.86, 8.818], [6.478, 13.816, 13.138], [12.02, 9.828, 6.707], [0.51, 11.714, 9.372], [8.026, 0.048, 7.267], [0.307, 10.499, 6.102], [8.026, 8.838, 9.644], [9.108, 11.028, 1.37], [14.244, 2.566, 2.281], [12.676, 0.966, 13.571], [2.271, 7.191, 4.542], [2.731, 5.341, 2.411], [1.97, 8.497, 7.484], [14.276, 5.393, 5.416], [1.615, 0.227, 6.515], [9.472, 5.416, 13.353]], "Se": [[8.209, 2.235, 4.939], [4.639, 0.629, 5.825], [10.669, 2.328, 12.428], [1.534, 10.198, 1.248], [2.166, 9.632, 9.804], [7.305, 2.343, 10.922], [1.121, 2.97, 0.095], [9.027, 5.926, 3.705], [10.777, 4.888, 6.946], [1.719, 2.638, 4.031], [5.549, 9.605, 9.369], [7.096, 11.388, 12.345], [10.055, 9.587, 3.316], [5.779, 12.776, 2.891], [12.492, 7.289, 5.057], [14.482, 1.285, 11.082], [1.557, 3.269, 8.701], [12.384, 9.207, 0.014], [4.155, 12.621, 14.069], [10.542, 6.916, 11.409], [6.578, 8.462, 3.535], [10.99, 11.613, 8.459], [0.144, 13.542, 0.639], [4.233, 9.801, 6.046], [11.816, 5.032, 0.005], [11.368, 0.292, 1.444], [3.228, 3.385, 11.595], [2.424, 13.368, 8.62], [5.13, 2.14, 14.434], [13.526, 13.865, 6.44], [12.623, 11.647, 3.37], [7.294, 13.184, 9.404], [13.468, 4.942, 2.897], [12.934, 9.505, 10.74], [7.708, 6.219, 9.333], [1.221, 6.562, 13.898], [14.459, 6.77, 8.257], [4.024, 6.321, 8.548], [4.1, 7.285, 1.103], [4.099, 8.993, 12.931], [8.856, 7.686, 0.146], [1.121, 12.182, 11.949], [13.668, 4.412, 11.338], [6.008, 5.795, 12.582]]}}, "run_times": ["melt and quench on a learned NEP in LAMMPS, and an anneal on PET-MAD-S 1.6, 6 runs (100 atoms): 793 to 843 s each on 4 vCPUs (AMD EPYC, Intel Xeon).", "r²SCAN+rVV10 relaxation in VASP, 6 runs (100 atoms): 582 to 1,592 s each on 16 vCPUs (AMD EPYC).", "r²SCAN response to a field in VASP, 3 runs (100 atoms): 1,506 to 3,142 s each on 16 vCPUs (AMD EPYC, Intel Xeon).", "r²SCAN+rVV10 force constants in VASP, 3 runs (100 atoms): 389 to 1,102 s each on 16 vCPUs (AMD EPYC, Intel Xeon).", "r²SCAN+rVV10 elastic constants in VASP, 6 runs (100 atoms): 671 to 947 s each on 16 vCPUs (AMD EPYC, Intel Xeon).", "HSE06 levels in VASP, 4 runs (100 atoms): 170 to 463 s each on 16 vCPUs (AMD EPYC, Intel Xeon).", "r²SCAN optical spectrum in VASP, 4 runs (100 atoms): 424 to 1,229 s each on 16 vCPUs (AMD EPYC, Intel Xeon).", "r²SCAN response to a field in VASP, with no result: 4,838 s on 16 vCPUs (Intel Xeon)."]}